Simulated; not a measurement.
{"series": "Fluorite oxides with 6 Sn on cation sites, in a cell of 32 formula units, stress-free", "what_changes": "the host", "about": "These values are gathered from the members' own records, and the series may have further members that aren't given here. A pair of members is compared in the methods that have both. The methods disagree on it if two put it in opposite orders, each by more than any stated margin, and it's otherwise too close to tell if one is within that margin. Signs are counted likewise. A percentage is null where the mean size is within the margin. Agreement between methods doesn't show that they're right.", "quantities": [{"quantity": "the monoclinic (P2₁/c) phase's energy over the polar phase's, in meV per formula unit", "methods_and_checks": ["DFT, from structures that the learned potential PET-MAD proposed. Each semilocal functional has its own relaxations, and any other method is a single point on those of r²SCAN+rVV10. The nearest checks against measurements follow, for r²SCAN+rVV10. The tetragonal phase's energy over the monoclinic's at 0 K, against the heats of that change in hot HfO2 and ZrO2: 28% too high on 2 values (mark 30%); the change is 98% off. This missed our marks. Whether the dopants with which one lab found a high remanent polarisation (Y, La, Sr, Ba, Nd, Sm and Er) favour polar over monoclinic HfO2, at 6.25%, more than those with a low one (Al, Ga, In, Mg, Co and Ni): 42 of 42 pairs go the right way. This met our marks. The order within either group wasn't tested. Which way HfO2's phases move with more Y, Sr, Ba, Mg or Ce, against experiment: 5 of 6 go the right way. This met our marks. The wrong one is Mg's."], "members": [{"member": "Hf0.5Zr0.5O2", "r²SCAN+rVV10": -25.4, "r²SCAN": -41.2, "PBEsol": -40.1, "LDA": -28.4, "HSE06": -54.5}, {"member": "HfO2", "r²SCAN+rVV10": -31.0, "r²SCAN": -48.0, "PBEsol": -45.0, "LDA": -33.8, "HSE06": -59.0}, {"member": "ZrO2", "r²SCAN+rVV10": -22.1, "r²SCAN": -36.8, "PBEsol": -36.7, "LDA": -24.5, "HSE06": -51.6}], "agreement": {"margin": 2.0, "all methods": {"on_each_member's_sign": {"agree": 3, "disagree": 0}, "on_each_pair's_order": {"agree": 3, "disagree": 0}}, "r²SCAN against r²SCAN+rVV10": {"on_each_member's_sign": {"agree": 3, "disagree": 0}, "on_each_pair's_order": {"agree": 3, "disagree": 0}, "mean_difference": -15.8, "mean_absolute_difference_as_percent_of_the_mean_size": 60.5, "mean_absolute_difference_in_changes_between_members_as_percent_of_their_mean_size": 25.8}, "PBEsol against r²SCAN+rVV10": {"on_each_member's_sign": {"agree": 3, "disagree": 0}, "on_each_pair's_order": {"agree": 3, "disagree": 0}, "mean_difference": -14.4, "mean_absolute_difference_as_percent_of_the_mean_size": 55.2, "mean_absolute_difference_in_changes_between_members_as_percent_of_their_mean_size": 7.9}, "LDA against r²SCAN+rVV10": {"on_each_member's_sign": {"agree": 3, "disagree": 0}, "on_each_pair's_order": {"agree": 3, "disagree": 0}, "mean_difference": -2.73, "mean_absolute_difference_as_percent_of_the_mean_size": 10.4, "mean_absolute_difference_in_changes_between_members_as_percent_of_their_mean_size": 6.7}, "HSE06 against r²SCAN+rVV10": {"on_each_member's_sign": {"agree": 3, "disagree": 0}, "on_each_pair's_order": {"agree": 3, "disagree": 0}, "mean_difference": -28.9, "mean_absolute_difference_as_percent_of_the_mean_size": 110.3, "mean_absolute_difference_in_changes_between_members_as_percent_of_their_mean_size": 16.9}}}, {"quantity": "the tetragonal (P4₂/nmc) phase's energy over the polar phase's, in meV per formula unit", "methods_and_checks": ["DFT, from structures that the learned potential PET-MAD proposed. Each semilocal functional has its own relaxations, and any other method is a single point on those of r²SCAN+rVV10. The nearest checks against measurements follow, for r²SCAN+rVV10. The tetragonal phase's energy over the monoclinic's at 0 K, against the heats of that change in hot HfO2 and ZrO2: 28% too high on 2 values (mark 30%); the change is 98% off. This missed our marks. Whether the dopants with which one lab found a high remanent polarisation (Y, La, Sr, Ba, Nd, Sm and Er) favour polar over monoclinic HfO2, at 6.25%, more than those with a low one (Al, Ga, In, Mg, Co and Ni): 42 of 42 pairs go the right way. This met our marks. The order within either group wasn't tested. Which way HfO2's phases move with more Y, Sr, Ba, Mg or Ce, against experiment: 5 of 6 go the right way. This met our marks. The wrong one is Mg's."], "members": [{"member": "Hf0.5Zr0.5O2", "r²SCAN+rVV10": 40.6, "r²SCAN": 38.0, "PBEsol": 34.7, "LDA": 32.5, "HSE06": 34.1}, {"member": "HfO2", "note": "Its own record lists a doubt. The cell that is listed as tetragonal is so only on average. It has distorted with the cell's own period, and only 62% of the Hf and Zr that could have eight bonds keep them. An undistorted tetragonal phase would lie higher. In r²SCAN, the tetragonal phase relaxed to a structure nearer to the polar phase.", "r²SCAN+rVV10": 55.7, "PBEsol": 49.5, "LDA": 51.6, "HSE06": 43.3}, {"member": "ZrO2", "r²SCAN+rVV10": 20.4, "r²SCAN": 21.8, "PBEsol": 20.1, "LDA": 11.2, "HSE06": 20.7}], "agreement": {"margin": 2.0, "all methods": {"on_each_member's_sign": {"agree": 3, "disagree": 0}, "on_each_pair's_order": {"agree": 3, "disagree": 0}}, "PBEsol against r²SCAN+rVV10": {"on_each_member's_sign": {"agree": 3, "disagree": 0}, "on_each_pair's_order": {"agree": 3, "disagree": 0}, "mean_difference": -4.13, "mean_absolute_difference_as_percent_of_the_mean_size": 10.6, "mean_absolute_difference_in_changes_between_members_as_percent_of_their_mean_size": 16.7}, "LDA against r²SCAN+rVV10": {"on_each_member's_sign": {"agree": 3, "disagree": 0}, "on_each_pair's_order": {"agree": 3, "disagree": 0}, "mean_difference": -7.13, "mean_absolute_difference_as_percent_of_the_mean_size": 18.3, "mean_absolute_difference_in_changes_between_members_as_percent_of_their_mean_size": 14.4}, "HSE06 against r²SCAN+rVV10": {"on_each_member's_sign": {"agree": 3, "disagree": 0}, "on_each_pair's_order": {"agree": 3, "disagree": 0}, "mean_difference": -6.2, "mean_absolute_difference_as_percent_of_the_mean_size": 16.5, "mean_absolute_difference_in_changes_between_members_as_percent_of_their_mean_size": 36.0}, "r²SCAN against r²SCAN+rVV10": {"on_each_member's_sign": {"agree": 2, "disagree": 0}, "on_each_pair's_order": {"agree": 1, "disagree": 0}, "mean_difference": -0.6, "mean_absolute_difference_as_percent_of_the_mean_size": 6.6, "mean_absolute_difference_in_changes_between_members_as_percent_of_their_mean_size": 19.8}}}, {"quantity": "the polar phase's gap, in eV", "methods_and_checks": ["DFT, from structures that the learned potential PET-MAD proposed. Each semilocal functional has its own relaxations, and any other method is a single point on those of r²SCAN+rVV10. The gap counts a defect's level. The nearest checks against measurements follow. The HSE06 gap, against a film of Hf0.5Zr0.5O2: 6% too high on 1 value (mark 10%). This met our marks."], "members": [{"member": "Hf0.5Zr0.5O2", "r²SCAN+rVV10": 4.09, "r²SCAN": 4.15, "PBEsol": 3.35, "LDA": 3.43, "HSE06": 5.16}, {"member": "HfO2", "r²SCAN+rVV10": 4.07, "r²SCAN": 4.12, "PBEsol": 3.33, "LDA": 3.43, "HSE06": 5.14}, {"member": "ZrO2", "r²SCAN+rVV10": 4.08, "r²SCAN": 4.14, "PBEsol": 3.36, "LDA": 3.4, "HSE06": 5.14}], "agreement": {"margin": 0.03, "all methods": {"on_each_member's_sign": {"agree": 3, "disagree": 0}, "on_each_pair's_order": {"agree": 0, "disagree": 0, "too_close_to_tell": 3}}, "r²SCAN against r²SCAN+rVV10": {"on_each_member's_sign": {"agree": 3, "disagree": 0}, "on_each_pair's_order": {"agree": 0, "disagree": 0, "too_close_to_tell": 3}, "mean_difference": 0.0567, "mean_absolute_difference_as_percent_of_the_mean_size": 1.4, "mean_absolute_difference_in_changes_between_members_as_percent_of_their_mean_size": null}, "PBEsol against r²SCAN+rVV10": {"on_each_member's_sign": {"agree": 3, "disagree": 0}, "on_each_pair's_order": {"agree": 0, "disagree": 0, "too_close_to_tell": 3}, "mean_difference": -0.733, "mean_absolute_difference_as_percent_of_the_mean_size": 18.0, "mean_absolute_difference_in_changes_between_members_as_percent_of_their_mean_size": null}, "LDA against r²SCAN+rVV10": {"on_each_member's_sign": {"agree": 3, "disagree": 0}, "on_each_pair's_order": {"agree": 0, "disagree": 0, "too_close_to_tell": 3}, "mean_difference": -0.66, "mean_absolute_difference_as_percent_of_the_mean_size": 16.2, "mean_absolute_difference_in_changes_between_members_as_percent_of_their_mean_size": null}, "HSE06 against r²SCAN+rVV10": {"on_each_member's_sign": {"agree": 3, "disagree": 0}, "on_each_pair's_order": {"agree": 0, "disagree": 0, "too_close_to_tell": 3}, "mean_difference": 1.07, "mean_absolute_difference_as_percent_of_the_mean_size": 26.1, "mean_absolute_difference_in_changes_between_members_as_percent_of_their_mean_size": null}}}, {"quantity": "the barrier to uniform reversal by the tetragonal structure, in meV per formula unit", "methods_and_checks": ["DFT, from structures that the learned potential PET-MAD proposed. Each semilocal functional has its own relaxations, and any other method is a single point on those of r²SCAN+rVV10. A barrier is its top over the starting state, so it leaves out the larger climb from any lower structure on the way. Barriers have no measured values. The nearest checks against measurements follow, for r²SCAN+rVV10. The steepest slope of a uniform reversal's energy against its polarisation, on the route where it's least, against the coercive fields along c of (111) HfO2 films with Ce, Y or Zr: 7.7 times as large on 5 values (mark 50%). This missed our marks. Films switch by nuclei and moving walls."], "members": [{"member": "Hf0.5Zr0.5O2", "r²SCAN+rVV10": 52.2, "r²SCAN": 50.8, "PBEsol": 48.0, "LDA": 47.7, "HSE06": 46.8}, {"member": "HfO2", "r²SCAN+rVV10": 70.3, "r²SCAN": 66.3, "PBEsol": 63.3, "LDA": 65.5, "HSE06": 59.4}, {"member": "ZrO2", "r²SCAN+rVV10": 35.6, "r²SCAN": 36.9, "PBEsol": 32.4, "LDA": 30.3, "HSE06": 35.7}], "agreement": {"margin": 2.0, "all methods": {"on_each_member's_sign": {"agree": 3, "disagree": 0}, "on_each_pair's_order": {"agree": 3, "disagree": 0}}, "r²SCAN against r²SCAN+rVV10": {"on_each_member's_sign": {"agree": 3, "disagree": 0}, "on_each_pair's_order": {"agree": 3, "disagree": 0}, "mean_difference": -1.37, "mean_absolute_difference_as_percent_of_the_mean_size": 4.2, "mean_absolute_difference_in_changes_between_members_as_percent_of_their_mean_size": 15.3}, "PBEsol against r²SCAN+rVV10": {"on_each_member's_sign": {"agree": 3, "disagree": 0}, "on_each_pair's_order": {"agree": 3, "disagree": 0}, "mean_difference": -4.8, "mean_absolute_difference_as_percent_of_the_mean_size": 9.1, "mean_absolute_difference_in_changes_between_members_as_percent_of_their_mean_size": 11.0}, "LDA against r²SCAN+rVV10": {"on_each_member's_sign": {"agree": 3, "disagree": 0}, "on_each_pair's_order": {"agree": 3, "disagree": 0}, "mean_difference": -4.87, "mean_absolute_difference_as_percent_of_the_mean_size": 9.2, "mean_absolute_difference_in_changes_between_members_as_percent_of_their_mean_size": 2.3}, "HSE06 against r²SCAN+rVV10": {"on_each_member's_sign": {"agree": 3, "disagree": 0}, "on_each_pair's_order": {"agree": 3, "disagree": 0}, "mean_difference": -5.4, "mean_absolute_difference_as_percent_of_the_mean_size": 10.4, "mean_absolute_difference_in_changes_between_members_as_percent_of_their_mean_size": 31.7}}}, {"quantity": "the barrier to uniform reversal across the cation planes, in meV per formula unit", "methods_and_checks": ["DFT, from structures that the learned potential PET-MAD proposed. Each semilocal functional has its own relaxations, and any other method is a single point on those of r²SCAN+rVV10. A barrier is its top over the starting state, so it leaves out the larger climb from any lower structure on the way. Barriers have no measured values. The nearest checks against measurements follow, for r²SCAN+rVV10. The steepest slope of a uniform reversal's energy against its polarisation, on the route where it's least, against the coercive fields along c of (111) HfO2 films with Ce, Y or Zr: 7.7 times as large on 5 values (mark 50%). This missed our marks. Films switch by nuclei and moving walls."], "members": [{"member": "Hf0.5Zr0.5O2", "r²SCAN+rVV10": 147.5, "r²SCAN": 165.2, "PBEsol": 149.3, "LDA": 142.6, "HSE06": 182.7}, {"member": "HfO2", "r²SCAN+rVV10": 163.5, "r²SCAN": 180.5, "PBEsol": 164.2, "LDA": 158.2, "HSE06": 195.2}, {"member": "ZrO2", "r²SCAN+rVV10": 131.5, "r²SCAN": 149.7, "PBEsol": 134.7, "LDA": 127.1, "HSE06": 170.6}], "agreement": {"margin": 2.0, "all methods": {"on_each_member's_sign": {"agree": 3, "disagree": 0}, "on_each_pair's_order": {"agree": 3, "disagree": 0}}, "r²SCAN against r²SCAN+rVV10": {"on_each_member's_sign": {"agree": 3, "disagree": 0}, "on_each_pair's_order": {"agree": 3, "disagree": 0}, "mean_difference": 17.6, "mean_absolute_difference_as_percent_of_the_mean_size": 12.0, "mean_absolute_difference_in_changes_between_members_as_percent_of_their_mean_size": 3.7}, "PBEsol against r²SCAN+rVV10": {"on_each_member's_sign": {"agree": 3, "disagree": 0}, "on_each_pair's_order": {"agree": 3, "disagree": 0}, "mean_difference": 1.9, "mean_absolute_difference_as_percent_of_the_mean_size": 1.3, "mean_absolute_difference_in_changes_between_members_as_percent_of_their_mean_size": 7.8}, "LDA against r²SCAN+rVV10": {"on_each_member's_sign": {"agree": 3, "disagree": 0}, "on_each_pair's_order": {"agree": 3, "disagree": 0}, "mean_difference": -4.87, "mean_absolute_difference_as_percent_of_the_mean_size": 3.3, "mean_absolute_difference_in_changes_between_members_as_percent_of_their_mean_size": 2.8}, "HSE06 against r²SCAN+rVV10": {"on_each_member's_sign": {"agree": 3, "disagree": 0}, "on_each_pair's_order": {"agree": 3, "disagree": 0}, "mean_difference": 35.3, "mean_absolute_difference_as_percent_of_the_mean_size": 24.0, "mean_absolute_difference_in_changes_between_members_as_percent_of_their_mean_size": 23.1}}}, {"quantity": "the barrier on the lowest free path found, in meV per formula unit", "methods_and_checks": ["DFT, from structures that the learned potential PET-MAD proposed. Each semilocal functional has its own relaxations, and any other method is a single point on those of r²SCAN+rVV10. A barrier is its top over the starting state, so it leaves out the larger climb from any lower structure on the way. On a free path the rows of atoms needn't reverse in step, so its barrier depends on the cell's size. The main method is r²SCAN+rVV10. The other methods have only the saddle that is highest in the main one. Barriers have no measured values. The nearest checks against measurements follow, for r²SCAN+rVV10. The steepest slope of a uniform reversal's energy against its polarisation, on the route where it's least, against the coercive fields along c of (111) HfO2 films with Ce, Y or Zr: 7.7 times as large on 5 values (mark 50%). This missed our marks. Films switch by nuclei and moving walls."], "members": [{"member": "Hf0.5Zr0.5O2", "note": "Its own record lists a doubt. The structure found as the free path's top lies no higher than an end of its path in HSE06 (-12.9 meV per formula unit), so it's no top there, and isn't given as a barrier. The free path's top lies at 0.34 eV a cell in PET-MAD and 0.86 in r²SCAN+rVV10, where an atom has moved 0.13 Å from the path. So the search is a poor guide here, and it wasn't tested that this saddle still joins the two states.", "r²SCAN+rVV10": 26.9, "r²SCAN": 7.4, "PBEsol": 31.2, "LDA": 37.6}, {"member": "HfO2", "note": "Its rows are in step at its top. Its own record lists a doubt. In PET-MAD the free path passes through a structure 39 meV per formula unit below both polar states. The barrier that is given counts from the start, and the climb out of that structure is larger. The structure found as the free path's top lies no higher than an end of its path in HSE06 (-12.6 meV per formula unit), so it's no top there, and isn't given as a barrier. The free path's top lies at 0.22 eV a cell in PET-MAD and 0.85 in r²SCAN+rVV10, where an atom has moved 0.16 Å from the path. So the search is a poor guide here, and it wasn't tested that this saddle still joins the two states.", "r²SCAN+rVV10": 26.5, "r²SCAN": 7.3, "PBEsol": 28.9, "LDA": 63.4}, {"member": "ZrO2", "r²SCAN+rVV10": 26.8, "PBEsol": 26.5, "LDA": 26.1, "HSE06": 23.1}]}, {"quantity": "the polarisation that reverses by the tetragonal structure, in μC/cm²", "methods_and_checks": ["DFT, from structures that the learned potential PET-MAD proposed. Each semilocal functional has its own relaxations, and any other method is a single point on those of r²SCAN+rVV10. The nearest checks against measurements follow, for r²SCAN+rVV10. The polarisation by the tetragonal route, against spontaneous ones inferred from Y-doped HfO2 films: 12% off on 3 values (mark 20%). This met our marks. That polarisation, against √3 times the remanent one of (111) HfO2 films with Ce, Y or Zr: 2.1 times as large on 5 values (mark 20%); the changes are 46% off; 2 of 2 go the right way. This missed our marks. A remanent value counts only the part of a film that is polar and switches."], "members": [{"member": "Hf0.5Zr0.5O2", "r²SCAN+rVV10": 46.7, "r²SCAN": 40.4, "PBEsol": 47.4, "LDA": 51.6}, {"member": "HfO2", "r²SCAN+rVV10": 48.4, "r²SCAN": 42.6, "PBEsol": 48.4, "LDA": 52.3}, {"member": "ZrO2", "r²SCAN+rVV10": 44.7, "r²SCAN": 38.6, "PBEsol": 46.2, "LDA": 50.9}], "agreement": {"margin": 0.3, "all methods": {"on_each_member's_sign": {"agree": 3, "disagree": 0}, "on_each_pair's_order": {"agree": 3, "disagree": 0}}, "r²SCAN against r²SCAN+rVV10": {"on_each_member's_sign": {"agree": 3, "disagree": 0}, "on_each_pair's_order": {"agree": 3, "disagree": 0}, "mean_difference": -6.07, "mean_absolute_difference_as_percent_of_the_mean_size": 13.0, "mean_absolute_difference_in_changes_between_members_as_percent_of_their_mean_size": 13.5}, "PBEsol against r²SCAN+rVV10": {"on_each_member's_sign": {"agree": 3, "disagree": 0}, "on_each_pair's_order": {"agree": 3, "disagree": 0}, "mean_difference": 0.733, "mean_absolute_difference_as_percent_of_the_mean_size": 1.6, "mean_absolute_difference_in_changes_between_members_as_percent_of_their_mean_size": 40.5}, "LDA against r²SCAN+rVV10": {"on_each_member's_sign": {"agree": 3, "disagree": 0}, "on_each_pair's_order": {"agree": 3, "disagree": 0}, "mean_difference": 5.0, "mean_absolute_difference_as_percent_of_the_mean_size": 10.7, "mean_absolute_difference_in_changes_between_members_as_percent_of_their_mean_size": 62.2}}}, {"quantity": "the polarisation that reverses across the cation planes, in μC/cm²", "methods_and_checks": ["DFT, from structures that the learned potential PET-MAD proposed. Each semilocal functional has its own relaxations, and any other method is a single point on those of r²SCAN+rVV10. The nearest checks against measurements follow, for r²SCAN+rVV10. The polarisation by the tetragonal route, against spontaneous ones inferred from Y-doped HfO2 films: 12% off on 3 values (mark 20%). This met our marks. That polarisation, against √3 times the remanent one of (111) HfO2 films with Ce, Y or Zr: 2.1 times as large on 5 values (mark 20%); the changes are 46% off; 2 of 2 go the right way. This missed our marks. A remanent value counts only the part of a film that is polar and switches."], "members": [{"member": "Hf0.5Zr0.5O2", "r²SCAN+rVV10": 74.1, "r²SCAN": 79.0, "PBEsol": 73.5, "LDA": 71.5}, {"member": "HfO2", "r²SCAN+rVV10": 73.4, "r²SCAN": 78.0, "PBEsol": 73.2, "LDA": 71.6}, {"member": "ZrO2", "r²SCAN+rVV10": 75.0, "r²SCAN": 79.9, "PBEsol": 73.9, "LDA": 71.4}], "agreement": {"margin": 0.3, "all methods": {"on_each_member's_sign": {"agree": 3, "disagree": 0}, "on_each_pair's_order": {"agree": 0, "disagree": 0, "too_close_to_tell": 3}}, "r²SCAN against r²SCAN+rVV10": {"on_each_member's_sign": {"agree": 3, "disagree": 0}, "on_each_pair's_order": {"agree": 3, "disagree": 0}, "mean_difference": 4.8, "mean_absolute_difference_as_percent_of_the_mean_size": 6.5, "mean_absolute_difference_in_changes_between_members_as_percent_of_their_mean_size": 18.8}, "PBEsol against r²SCAN+rVV10": {"on_each_member's_sign": {"agree": 3, "disagree": 0}, "on_each_pair's_order": {"agree": 2, "disagree": 0, "too_close_to_tell": 1}, "mean_difference": -0.633, "mean_absolute_difference_as_percent_of_the_mean_size": 0.9, "mean_absolute_difference_in_changes_between_members_as_percent_of_their_mean_size": 56.2}, "LDA against r²SCAN+rVV10": {"on_each_member's_sign": {"agree": 3, "disagree": 0}, "on_each_pair's_order": {"agree": 0, "disagree": 0, "too_close_to_tell": 3}, "mean_difference": -2.67, "mean_absolute_difference_as_percent_of_the_mean_size": 3.6, "mean_absolute_difference_in_changes_between_members_as_percent_of_their_mean_size": 112.5}}}]}